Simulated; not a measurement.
{"formula": "Co2MnNb4Se12", "space_group": "C2/m", "property": "magnetic ground state among collinear orders", "method": {"name": "r²SCAN+rVV10", "program": "dft", "known_error": "On metals of V to Ni other than oxides and halides in our tests, it told rightly whether a magnet has a net moment or is an antiferromagnet in 82 of 96, made strong magnets' net moments 14% too large on average, and gave moments to 13 of 22 that have no magnetic order. Its competing phases and elements may have used any of our builds. Put on one zero, their energies agreed within 0.13 meV per atom in nine of ten, but about one magnetic run in fifty ended in another state."}, "notes": ["The moments are spins alone, and a site's is that within a sphere whose radius is about 0.4 of its atom's shortest bond.", "A label such as Nb2 counts that element's sites, in the structure's order.", "Moments that are too large can reverse the polarisation's sign, as they do in iron.", "In our tests, without rVV10, r²SCAN made most magnetic metals' net moments too large, a few by over half. A weak moment can be several times too large, and even a large one may not be real.", "Without a U, r²SCAN+rVV10 can turn an insulating sulfide or selenide with moments into a metal, as r²SCAN did GaV₄S₈ in our tests, though most such metals had no gap in HSE06 either."], "caution": "Some of these results are doubtful; see the notes after them.", "values": {"magnetic_order": "ferrimagnetic", "kind_of_order_is_decided_in_this_method": true, "net_moment_μB_per_formula_unit": 0.2, "magnetisation_T": 0.006, "site_moments_μB": {"Co": [0.06, -0.02], "Mn": [3.35, -3.29], "Nb2": 0.04, "Se1": [0.04, -0.04], "Se3": [0.04, -0.04]}, "spin_polarisation_at_fermi_level_percent": -50, "list_of_orders": [{"order": "the ground state's order (spins opposed in all of the Mn–Mn pairs at 3.41 Å, half at 6.77 Å and half at 18.21 Å)", "energy_meV_per_magnetic_atom": -65}, {"order": "spins opposed in half of the Mn–Mn pairs at 3.41 Å, 1/4 at 6.77 Å and 1/4 at 18.21 Å", "energy_meV_per_magnetic_atom": -32}, {"order": "spins opposed in half of the Mn–Mn pairs at 3.41 Å, 3/4 at 6.77 Å and 1/4 at 18.21 Å", "energy_meV_per_magnetic_atom": -31}, {"order": "spins opposed in none of the Mn–Mn pairs at 3.41 Å, none at 6.77 Å and all at 18.21 Å", "energy_meV_per_magnetic_atom": -0.4}, {"order": "parallel spins", "energy_meV_per_magnetic_atom": 0}]}, "structure": {"cell": {"a": 13.126, "b": 3.402, "c": 19.168, "beta": 109.11}, "sites": [["Co", "4i", 0.2259, 0, 0.2806], ["Mn", "2a", 0, 0, 0], ["Nb", "4i", 0.2605, 0, 0.5943], ["Nb", "4i", 0.3818, 0, 0.8527], ["Se", "4i", 0.0409, 0, 0.8866], ["Se", "4i", 0.1266, 0, 0.4529], ["Se", "4i", 0.1897, 0, 0.0709], ["Se", "4i", 0.1899, 0, 0.7659], ["Se", "4i", 0.3742, 0, 0.3892], ["Se", "4i", 0.4038, 0, 0.721]], "relaxed_in": "r²SCAN+rVV10", "starting_structure": "a calculated one from the Open Quantum Materials Database"}, "ground_state": {"method": "r²SCAN+rVV10", "program": "dft", "energy_above_hull_meV_per_atom": 28}, "notes_on_the_results": {"notes": ["By their coarse meshes of k-points, the list's energies can be several meV off.", "The polarisation is averaged over about 0.1 eV, and is negative since it favours the minority spin.", "Spins are opposed in all of the Mn–Mn pairs at 3.40 Å.", "This is the lowest state found from 15 collinear starts. The list's distances and energies, per Mn, are from rougher runs with fewer k-points, on the structure relaxed from parallel spins. With the two compared states relaxed and with the full k-points, this state lies 67 meV per Mn below parallel spins. The list leaves out further states, from +0.6 up."]}}